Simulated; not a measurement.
{"formula": "Cs2PdSb2", "space_group": "Cmcm", "property": "surface energy and band edges", "of": {"face": "(1 1 0)", "termination": "Cs, with Sb at 0.74 Å and Cs at 1.33 Å beneath it as cut"}, "method": {"name": "r²SCAN+rVV10 on a slab, with HSE06 for the band edges that are marked so", "program": "dft", "known_error": "In our tests on ten faces, ionisation energies were on average 0.4 eV off in HSE06 and 0.8 in r²SCAN, and up to 1.1 and 1.7 too low (MgO), and seven faces' affinities 0.3 and 0.4 eV off on average, and up to 0.9 and 1.2; the surface energy is untested."}, "notes": ["The cut breaks 14.0 Cs–Sb (3.84 to 4.13 Å) bonds per nm², besides 7.0 Cs–Cs (4.03 to 4.60 Å) contacts, for the two new faces together.", "The slab is bare and stoichiometric. A learned potential (PET-OMat) chose its cut and starting positions, from which r²SCAN+rVV10 relaxed it, with its middle held. A reconstruction may have been missed.", "The values leave out spin–orbit coupling.", "The remaining notes are on the crystal's structure and ground state.", "Without spin–orbit coupling, a narrow gap in r²SCAN+rVV10 of a compound of Sb, Te, Hg or Tl can be too wide as well as too narrow."], "values": {"surface_energy_J_per_m2": 0.26, "ionisation_energy_eV": 2.64, "electron_affinity_eV": 1.7, "ionisation_energy_hse06_eV": 2.78, "electron_affinity_hse06_eV": 1.54, "gap_at_face_eV": 0.94, "tensile_surface_stress_averaged_over_directions_N_per_m": 0.3, "outer_atoms_move_out_from_slab_middle_A": {"Cs": -0.35}}, "structure": {"cell": {"a": 7.532, "b": 15.06, "c": 6.772}, "sites": [["Cs", "4c", 0, 0.1988, 0.25], ["Cs", "4c", 0, 0.6036, 0.25], ["Pd", "4a", 0, 0, 0], ["Sb", "8g", 0.1851, 0.8992, 0.25]], "relaxed_in": "r²SCAN+rVV10", "starting_structure": "a calculated one from the Materials Project", "slab": {"atoms": 30, "thickness_A": 20.2, "surface_cell": {"a": 6.77, "b": 8.42, "gamma": 90.0}}}, "ground_state": {"method": "r²SCAN+rVV10", "program": "dft", "energy_above_hull_meV_per_atom": 0, "magnetic_order": "none"}, "run_times": {"this_property": ["The learned potential PET-OMat, first guess at the structure, which DFT may not use (10 atoms): 8 s on 4 vCPUs (Intel Xeon).", "The learned potential PET-OMat, screening and relaxations of candidate slabs, 3 runs (at most 128 atoms): from 39 s (1 face) to 6.0 min (13 faces) on 16 vCPUs (AMD EPYC), summing to 8.6 min.", "r²SCAN+rVV10 relaxation in a fixed cell, 6 runs (cell with vacuum): from 16 s (30 atoms, 9 k-points, 2 steps) to 3.5 min (90 atoms, 3 k-points, 6 steps) on 16 vCPUs (AMD EPYC), summing to 6.2 min.", "r²SCAN+rVV10 single point, 7 runs: from 14 s (10 atoms, 36 k-points) to 36 s (20 atoms, 9 k-points, cell with vacuum) on 4 vCPUs (AMD EPYC), summing to 2.7 min.", "r²SCAN+rVV10 single point, 4 runs (cell with vacuum): from 14 s (30 atoms, 9 k-points) to 70 s (90 atoms, 3 k-points) on 16 vCPUs (AMD EPYC), summing to 2.5 min.", "r²SCAN+rVV10 single point with band energies, 3 runs (cell with vacuum): from 35 s (30 atoms, 9 k-points, bands at 16 k-points) to 3.3 min (90 atoms, 3 k-points, bands at 10 k-points) on 16 vCPUs (AMD EPYC), summing to 4.8 min.", "r²SCAN+rVV10 single point with band energies, 2 runs (10 atoms, bands at 1 k-point): 10 s (3×3×3 k-mesh) and 13 s (48 k-points) on 4 vCPUs (AMD EPYC).", "HSE06 single point with band energies (10 atoms, 48 k-points, bands at 2 k-points): 33 s on 16 vCPUs (AMD EPYC).", "HSE06 single point, 2 runs (20 atoms, 4 k-points, cell with vacuum): 30 to 32 s each on 16 vCPUs (AMD EPYC).", "Together these used 6.5 vCPU-hours.", "These runs were for 3 cuts of its faces together."]}}